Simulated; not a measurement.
{"formula": "Pt5SiAs", "space_group": "P4/mmm", "property": "relaxed structure and formation energy", "method": {"name": "r²SCAN", "program": "our DFT code", "known_error": "On alloys and other crystals with few anions or none in our tests, it missed measured formation enthalpies by 0.05 eV per atom and volumes by 1.5% on average. Its competing phases and elements may have used any of our builds. Put on one zero, their energies agreed within 0.13 meV per atom in nine of ten, but about one magnetic run in fifty ended in another state."}, "notes": ["A learned potential took the relaxation's first steps, and DFT finished it. No distortion of lower symmetry was looked for, except any that an order of spins or orbitals brings, so the crystal may be unstable against one.", "The values with spin–orbit coupling rest on a further run, with no atom moved. All the others leave it out. In our tests on six compounds, our DFT code and VASP differed by 0.01 eV per atom on average in the coupling's effect on the formation energy.", "The hull is built from a list of measured and predicted phases of these elements, in the same method. Most of those were relaxed by a learned potential and then loosely by DFT, which in a few left the potential's cell as it was.", "In our tests the cohesive energies of 22 transition metals missed by 0.4 eV per atom on average, and a compound carries its elements' errors in proportion.", "The states at the Fermi level are averaged over about 0.1 eV.", "A label such as Pt1 counts that element's sites, in the structure's order.", "The formation energy is relative to fcc Pt, diamond Si and black As (not its usual form).", "Our list of phases has no other structure of this formula, so none was compared."], "values": {"formation_energy_eV_per_atom": -0.313, "energy_above_hull_meV_per_atom": 166, "cohesive_energy_eV_per_atom": 5.45, "band_gap_eV": 0.0, "states_at_fermi_level_per_eV_per_atom": 0.57, "unenhanced_sommerfeld_coefficient_mJ_per_K2_per_mol_of_atoms": 1.34, "density_g_per_cm3": 16.38, "volume_Å3_per_atom": 15.62, "magnetic_order": "none", "formation_energy_with_spin_orbit_eV_per_atom": -0.272, "band_gap_with_spin_orbit_eV": 0.0, "states_at_fermi_level_with_spin_orbit_per_eV_per_atom": 0.55, "dimensions_of_bonding": 3, "is_polar": false, "nearest_neighbours_Å": {"Pt–Si": 2.44, "Pt–As": 2.76}, "neighbours": {"Pt1": "4 As at 2.76 Å and 8 Pt at 2.89 Å", "Pt2": "2 Si at 2.44 Å (106° apart), 7 Pt (4 at 2.76, 2 at 2.89 and 1 at 2.93 Å) and 2 As at 2.89 Å", "Si": "8 Pt at 2.44 Å [cube]", "As": "12 Pt (4 at 2.76 and 8 at 2.89 Å) [AsPt₁₂ cuboctahedron]"}, "shortest_distances_of_other_pairs_Å": {"Si–Si": 3.9}, "lowest_mixture_of_other_formulas": [{"formula": "Pt5As2", "space_group": "C2/c", "share_of_atoms": 0.5, "formation_energy_eV_per_atom": -0.269, "structure_is_by_analogy": true}, {"formula": "Pt5Si2", "space_group": "I4/m", "share_of_atoms": 0.5, "formation_energy_eV_per_atom": -0.69, "structure_is_from": "our own calculations"}], "energy_above_that_mixture_meV_per_atom": 166}, "structure": {"cell": {"a": 3.901, "c": 7.185}, "sites": [["Pt", "1a", 0, 0, 0], ["Pt", "4i", 0, 0.5, 0.2962], ["Si", "1b", 0, 0, 0.5], ["As", "1c", 0.5, 0.5, 0]], "relaxed_in": "r²SCAN", "before_relaxation": {"source": "a calculated one from the Alexandria database", "space_group": "P4/mmm", "cell": {"a": 3.949, "c": 7.175}, "sites": [["Pt", "1a", 0, 0, 0], ["Pt", "4i", 0, 0.5, 0.2956], ["Si", "1b", 0, 0, 0.5], ["As", "1c", 0.5, 0.5, 0]]}}, "notes_on_the_results": {"notes": ["Through its 4 As, Pt1 shares edges with 12 Pt, and corners with 20 Pt (Pt–As–Pt 119 to 180°). Through its 2 As, Pt2 shares edges with 3 Pt, and corners with 16 Pt (Pt–As–Pt 57 to 180°). That count leaves out Si.", "The relaxed crystal is itself among the listed phases, one built by analogy.", "No lower state came from starting with parallel spins."]}, "run_times": {"relaxation_and_ground_state": ["The learned potential PET-MAD, first guess at the structure, which DFT may not use (7 atoms): 16 s on 4 vCPUs (AMD EPYC).", "Our DFT code, r²SCAN single point, 5 runs (7 atoms): from 8 s (294 k-points, light settings) to 17 s (810 k-points) on 4 vCPUs (Intel Xeon), summing to 57 s.", "Our DFT code, r²SCAN relaxation (7 atoms, 384 k-points, 5 steps): 17 s on 4 vCPUs (Intel Xeon).", "Our DFT code, r²SCAN relaxation (7 atoms, 810 k-points, 4 steps): 6 s on 16 vCPUs (AMD EPYC).", "Our DFT code, r²SCAN single point with band energies (7 atoms, 392 k-points, bands at 205 k-points): 22 s on 4 vCPUs (Intel Xeon).", "Our DFT code, r²SCAN single point with density of states (7 atoms, 216 k-points, 1,728-point k-mesh for the density of states): 27 s on 4 vCPUs (Intel Xeon).", "Our DFT code, r²SCAN+SOC single point with density of states (7 atoms, 216 k-points, 1,728-point k-mesh for the density of states): 13 s on 16 vCPUs (AMD EPYC).", "Together these used 14 vCPU-minutes."]}}